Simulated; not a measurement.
{"property": "formation energy and charge levels of a defect in a 2D semiconductor or insulator", "host": "monolayer PtS₂ (1T)", "formula": "PtS2", "defect": "Ti on a site of S", "symbol": "Ti_S", "series": ["Atoms on a site of S, in monolayer PtS₂, with what is put in changing", "Monolayers with Ti on the site of an anion, with the host changing"], "method": "Plane-wave PAW DFT in our DFT code, on a free-standing monolayer that repeats only in its plane, with no symmetry and no vibrations. r²SCAN+rVV10 made 75 rough relaxations in a cell of 36 sites at one k-point, from different sites, remade bonds, random moves and net spins, and from the lowest neutral shapes among 120 relaxations in a learned potential. The search had no starts from the learned potential PET-MAD. In 3,051 other cases its starts gave a neutral form over 0.1 eV (4% of a typical gap) below the other first starts' in 1.0%, and such a form of another defect in 2.4%. That test covered only neutral states. r²SCAN+rVV10 relaxed the lowest few at each charge in the main cell of 75 sites at Γ, and HSE06, which has no dispersion here, relaxed the lowest few of those, and each charge's shape at the next. r²SCAN+rVV10 also tried HSE06's lowest. rev-vdW-DF2 relaxed only r²SCAN+rVV10's lowest, or failing that HSE06's. Each of these three functionals has its own lattice, which is held. Forces were brought under 0.025 eV/Å. The charges from −2 to +2 were tried. The screened hybrid is a single point on HSE06's structure. It is r²SCAN with a share of exact exchange that follows the sheet's calculated screening, from 7% at short range to 100% at long range. Spin–orbit coupling is only in the values that name it, which are single points with any moment along the normal. Each listed charge's lowest state in the main cell was tested by our DFT code's search for lower electronic states. A charged cell is corrected to a lone defect by our own form of the dielectric-slab correction (after Komsa and others, Phys. Rev. X 4, 031044), with r²SCAN+rVV10's static polarisabilities and the far atoms' potentials.", "lab_check_and_known_error": "This kind missed its lab check for levels, sites and ionisation energies, and passed it for the type of doping. The levels were measured by tunnelling in Mo and W dichalcogenides on substrates, while these sheets are free, and are themselves uncertain by 0.1 to 0.35 eV. With spin–orbit shifts added, HSE06's one-electron levels missed 21 measured depths by 0.30 eV on average (14% of the gap, against a mark of 10%), mostly by being shallower, and ordered 87% of clearly different pairs rightly. Its charge transition levels missed 12 by 0.29 eV (15%), the screened hybrid's by 0.27 (14%), and both ordered only 55% rightly. HSE06 had the measured type of doping in 24 of 26 cases, and the site, shape or spin in 10 of 14, some of them measured on thicker crystals, and two hosts' ionisation energies missed by 3% on average. Before doubtful measurements were set aside those were 25 of 29, 10 of 15 and, for three hosts, 6%. No formation energy was checked against a measurement. In r²SCAN+rVV10, and mostly in Mo and W dichalcogenides, a cell about twice as large moved formation energies and levels by 0.02 eV on average (under 1% of the mean energy or gap), though a shallow carrier's can move by 0.2. In that functional VASP repeated 49 formation energies to 0.02 eV on average (0.7% of their mean size), and 99 levels to under 0.01 eV (0.3% of the gap). In 59 cases from across this kind, a search with three times the starts found an HSE06 state that was over 0.1 eV lower (4% of a typical gap) at 10 of 195 charges, by up to 0.85 eV, though at none in a Mo or W dichalcogenide.", "definitions": "A defect counts as named while its guests stay near their sites and no other atom leaves its own by most of a bond. Other defects of the same atoms, such as swaps, weren't searched in full. Charge transition levels are thermodynamic, between the lowest shapes and spins found at each charge, and include the weakly screened energy of charging a sheet in vacuum. Of the band gaps, only the screened hybrid's and G₀W₀'s have that energy too, so a level just beyond another method's edge (a negative depth) can be inside a free sheet's gap. The screened hybrid's depths can be a few tenths of an eV too large, as its gap is mostly wider than G₀W₀'s and lacks spin–orbit coupling. A substrate or a dielectric would narrow the gap, and make donors and acceptors shallower. A carrier spreads over the cell if its mean weight on the outer half of the atoms is over 60% of that on all. A charge that is only such a carrier isn't counted, and a method that doesn't hold a charge has no value for its levels. A defect that is positive at mid-gap acts as a donor, and one that is negative as an acceptor, while a neutral one may still be a deep trap. There two charges are given where a level lies within 0.1 eV, and a neutral defect's spread carrier counts as given up. The screening length is 2π times the in-plane polarisability. One-electron levels are Kohn–Sham eigenvalues above that method's valence band, aligned by the far atoms with no charge correction. They're among the ten bands on either side of the last filled one, less those that spread over the cell. Without spin or spin–orbit coupling each holds two electrons. HSE06's solid reservoirs have r²SCAN+rVV10's cells, which are scaled to its own minimum unless they hold layers, chains or molecules. In a limit that is rich in one of the host's elements, the monolayer sets the other's, and no further compound is considered. A method in which the monolayer is unstable against its elements has no such limits. Heights count from the bent sheet, and nearest atoms are in Å from the defect's middle, with z along the normal. Moments are Hirshfeld's. A small v is a vacancy.", "notes": ["HSE06 suits metals poorly, so its formation energies that rest on metallic Pt are less sure, though the levels don't rest on that. In HSE06, r²SCAN+rVV10 and rev-vdW-DF2 that metal has a cohesion of about 4.9, 6.1 and 5.9 eV an atom.", "In HSE06 and r²SCAN+rVV10 neutral Ti_S is metastable, since the same atoms are lower as another defect, which is described at the end. No barrier between them was calculated, and no other neutral value is of that form.", "Ti_S(+2) fits the model of its charge poorly, so its correction is less sure.", "Ti_S(+1) is counted, in r²SCAN+rVV10 and the runs that start from it, with another shape. There: One Ti lies on a site of S, with 3 Pt at 2.39 Å and 3 S at 3.17 Å.", "Ti_S(+1) fits the model of its charge poorly, so its correction is less sure.", "In HSE06 the level to the charge -2 lies well inside the conduction band, and isn't listed.", "In the screened hybrid the charge +2 is stable over less than 0.15 eV, which is within the method's error.", "In HSE06 and the screened hybrid the charge +1 is stable over less than 0.15 eV, which is within the method's error."], "host_values": {"lattice_constants_Å": {"HSE06": [3.525], "r²SCAN+rVV10": [3.524], "rev-vdW-DF2": [3.551]}, "bonds_in_HSE06_Å": {"Pt–S": [2.38]}, "band_gap_eV": {"HSE06": 2.69, "screened hybrid": 3.16, "r²SCAN+rVV10": 2.06, "rev-vdW-DF2": 1.76, "r²SCAN+rVV10 with spin–orbit coupling": 2.02, "G₀W₀ from r²SCAN, on HSE06's structure": 3.03}, "valence_band_from_the_vacuum_eV": {"HSE06": -7.02, "screened hybrid": -7.26, "r²SCAN+rVV10": -6.68, "rev-vdW-DF2": -6.56, "r²SCAN+rVV10 with spin–orbit coupling": -6.6}, "static_screening_length_in_r²SCAN+rVV10_Å": 37.1, "carriers_trapped_by_the_perfect_sheet": {"about": "In the same cells and methods, the sheet with no defect was searched for a pair of holes or of electrons that traps itself, from joined atoms and broken bonds, and in HSE06 for a single carrier, from a few distortions. A positive depth means that they are lower trapped than in the band, and a negative one that the state is metastable. No barrier to trapping was calculated, and none of this was checked against a measurement.", "states": [{"carriers": "an electron", "structure_in_HSE06": "No bond is made or broken. The largest moment is 0.37 μB, on Pt.", "transition": "(0/-1)", "below_the_conduction_band_eV": {"HSE06": -0.29, "screened hybrid": 0.0}}, {"carriers": "a hole", "structure_in_HSE06": "No bond is made or broken. The largest moment is 0.27 μB, on S.", "transition": "(+1/0)", "above_the_valence_band_eV": {"HSE06": -0.38}}]}, "formation_energy_eV_per_formula_unit": {"HSE06": -1.43, "r²SCAN+rVV10": -1.1, "rev-vdW-DF2": -0.99}}, "formation_energy_when_neutral_eV": {"caution": "Some of these results are doubtful; see the notes after them.", "from hcp Ti and α-S": {"HSE06": 0.81, "r²SCAN+rVV10": 0.92, "rev-vdW-DF2": 0.98}, "on the two limits": "They are lower bounds, since a guest's own compounds with the host's elements may form first, which can raise them by several eV.", "Pt-rich, with Ti from hcp Ti": {"HSE06": 0.1, "r²SCAN+rVV10": 0.37, "rev-vdW-DF2": 0.48}, "S-rich, with Ti from hcp Ti": {"HSE06": 0.81, "r²SCAN+rVV10": 0.92, "rev-vdW-DF2": 0.98}, "notes_on_the_results": {"caution": ["The defect overlaps its images, so this value depends on the cell's size. In r²SCAN+rVV10 it moves by +0.12 eV from Γ to the zone's boundary. At the charge 0 the same atoms were 1.6 eV lower as another defect, in HSE06, which isn't counted."]}}, "charge_with_the_Fermi_level_at_mid_gap": {"HSE06": "0", "screened hybrid": "0", "r²SCAN+rVV10": "0", "rev-vdW-DF2": "0"}, "charges_stable_within_the_gap": {"HSE06": [1, 0, -1], "screened hybrid": [2, 1, 0, -1]}, "charge_transition_levels": [{"transition": "(+2/+1)", "caution": "Some of these results are doubtful; see the notes after them.", "from_the_vacuum_eV": {"HSE06": -7.22, "screened hybrid": -7.13, "r²SCAN+rVV10": -7.22, "rev-vdW-DF2": -7.15, "r²SCAN+rVV10 with spin–orbit coupling": -7.27}, "above_the_valence_band_eV": {"HSE06": -0.21, "screened hybrid": 0.13, "r²SCAN+rVV10": -0.54, "rev-vdW-DF2": -0.59, "r²SCAN+rVV10 with spin–orbit coupling": -0.67}, "below_the_conduction_band_eV": {"HSE06": 2.89, "screened hybrid": 3.03, "r²SCAN+rVV10": 2.6, "rev-vdW-DF2": 2.35, "r²SCAN+rVV10 with spin–orbit coupling": 2.68}, "notes_on_the_results": {"caution": ["In HSE06 the perfect sheet's own level for trapped holes is deeper than this one or within 0.2 eV of it, so in this step the defect holds them little better, if at all. At the charge +1, r²SCAN+rVV10 has another shape or spin than HSE06, and rev-vdW-DF2 starts from that."]}}, {"transition": "(+1/0)", "caution": "Some of these results are doubtful; see the notes after them.", "from_the_vacuum_eV": {"HSE06": -6.88, "screened hybrid": -6.99, "r²SCAN+rVV10": -6.79, "rev-vdW-DF2": -6.73, "r²SCAN+rVV10 with spin–orbit coupling": -6.75}, "above_the_valence_band_eV": {"HSE06": 0.14, "screened hybrid": 0.27, "r²SCAN+rVV10": -0.11, "rev-vdW-DF2": -0.17, "r²SCAN+rVV10 with spin–orbit coupling": -0.15}, "below_the_conduction_band_eV": {"HSE06": 2.55, "screened hybrid": 2.89, "r²SCAN+rVV10": 2.17, "rev-vdW-DF2": 1.93, "r²SCAN+rVV10 with spin–orbit coupling": 2.17}, "notes_on_the_results": {"caution": ["At the charge +1, r²SCAN+rVV10 has another shape or spin than HSE06, and rev-vdW-DF2 starts from that. At the charge 0 the same atoms were 1.6 eV lower as another defect, in HSE06, which isn't counted."]}}, {"transition": "(0/-1)", "caution": "Some of these results are doubtful; see the notes after them.", "from_the_vacuum_eV": {"HSE06": -5.12, "screened hybrid": -4.99, "r²SCAN+rVV10": -4.84, "rev-vdW-DF2": -4.78, "r²SCAN+rVV10 with spin–orbit coupling": -4.81}, "above_the_valence_band_eV": {"HSE06": 1.9, "screened hybrid": 2.27, "r²SCAN+rVV10": 1.84, "rev-vdW-DF2": 1.79, "r²SCAN+rVV10 with spin–orbit coupling": 1.79}, "below_the_conduction_band_eV": {"HSE06": 0.79, "screened hybrid": 0.89, "r²SCAN+rVV10": 0.23, "rev-vdW-DF2": -0.03, "r²SCAN+rVV10 with spin–orbit coupling": 0.23}, "notes_on_the_results": {"caution": ["At the charge 0 the same atoms were 1.6 eV lower as another defect, in HSE06, which isn't counted."]}}], "agreement_of_the_methods": "HSE06, r²SCAN+rVV10 and rev-vdW-DF2 agree on the sign of the formation energy from the elements, and span 0.17 eV, or 17% of the largest. HSE06, screened hybrid, r²SCAN+rVV10 and rev-vdW-DF2 agree on its charge at mid-gap. From the vacuum, the 4 functionals' (+2/+1) levels span 0.09 eV, or 3% of HSE06's gap. From the vacuum, the 4 functionals' (+1/0) levels span 0.26 eV, or 10% of HSE06's gap. From the vacuum, the 4 functionals' (0/-1) levels span 0.34 eV, or 13% of HSE06's gap.", "states": [{"charge": 2, "method": "HSE06", "net_spin_μB": 0, "structure": "One Ti lies 0.10 Å beyond the sheet's outer plane of atoms, in a hollow, with 3 S at 2.37 (×2) and 2.43 Å and 3 Pt at 2.41 (×2) and 2.80 Å. A site of S is empty, and around it Pt–Pt is 3.51 (×2) and 3.80 Å, against 3.53 Å in the perfect sheet.", "Bader_charges_e": ["Ti +1.69"], "one_electron_levels_in_the_gap_eV": {"HSE06": ["0.26: filled, 67% on S, 26% on Pt, 7% on Ti", "0.41: filled, 60% on S, 28% on Pt, 13% on Ti", "1.69: empty, 45% on S, 35% on Pt, 20% on Ti", "1.79: empty, 40% on S, 30% on Pt, 30% on Ti", "1.98: empty, 42% on S, 32% on Pt, 26% on Ti", "2.22: empty, 39% on S, 33% on Ti, 27% on Pt", "2.30: empty, 55% on Ti, 27% on S, 18% on Pt", "2.39: empty, 46% on S, 31% on Pt, 23% on Ti", "2.68: empty, 53% on S, 32% on Pt, 15% on Ti"], "r²SCAN+rVV10 with spin–orbit coupling": ["0.13 (×2): filled", "0.29 (×2): filled", "1.03 (×2): empty", "1.10 (×2): empty", "1.27 (×2): empty", "1.45 (×2): empty", "1.53 (×2): empty", "1.68 (×2): empty", "1.89 (×4): empty", "1.95 (×2): empty"]}, "charge_correction_eV": 3.35, "nearest_atoms": ["Ti 0.67 -0.39 1.41", "Pt -2.39 1.38 -0.01", "S 1.02 -2.73 1.46", "S 2.87 0.48 1.46", "Pt -0.79 -1.74 0.05", "Pt 1.11 1.56 0.05", "S 1.04 -0.60 -0.98", "Pt 2.86 -1.65 0.19", "S -0.64 2.42 -1.18", "S -2.41 -0.66 -1.18", "S -2.40 3.41 1.23", "S -4.15 0.37 1.23", "S 1.12 3.54 1.22", "S -2.51 -2.74 1.22"], "next_states_found": [{"higher_by_eV": {"HSE06": 0.11}, "net_spin_μB": 2, "structure": "One Ti lies 0.83 Å outwards and 1.29 Å sideways from a site of S, with 2 S at 2.49 Å and 3 Pt at 2.73 (×2) and 3.44 Å. From it, that site's other neighbours are 1 Pt at 3.88 Å."}]}, {"charge": 1, "method": "HSE06", "net_spin_μB": 1, "structure": "One Ti lies 0.36 Å outwards and 1.12 Å sideways from a site of S, with 4 Pt at 2.44 (×2), 3.31 and 3.50 Å and 3 S at 2.56 (×2) and 2.92 Å.", "largest_moments_μB": ["Ti 1.11", "S -0.11", "S -0.11", "S 0.09", "Pt 0.08", "Pt -0.06", "Pt -0.06"], "Bader_charges_e": ["Ti +1.51"], "one_electron_levels_in_the_gap_eV": {"HSE06": ["0.33: up, filled, 53% on S, 24% on Pt, 23% on Ti", "0.39: up, filled, 62% on S, 26% on Pt, 11% on Ti", "1.93: up, empty, 49% on S, 42% on Pt, 10% on Ti", "2.37 (×2): up, empty, 48% on S, 33% on Pt, 20% on Ti", "2.59: up, empty, 44% on S, 30% on Pt, 25% on Ti", "2.66: up, empty, 54% on S, 37% on Pt, 10% on Ti", "0.26: down, filled, 72% on S, 23% on Pt, 5% on Ti", "0.45: down, filled, 59% on S, 28% on Pt, 13% on Ti", "1.83: down, empty, 49% on S, 44% on Pt, 8% on Ti", "2.43: down, empty, 55% on S, 38% on Pt, 7% on Ti", "2.51: down, empty, 51% on S, 35% on Pt, 14% on Ti"], "r²SCAN+rVV10 with spin–orbit coupling": ["0.04: filled", "0.21: empty", "1.53: empty", "1.58: empty", "1.77 (×4): empty", "2.00: empty"]}, "charge_correction_eV": 0.9, "nearest_atoms": ["Ti 0.49 -0.28 1.58", "Pt -2.20 1.27 -0.04", "Pt -0.55 -1.78 -0.05", "Pt 1.27 1.37 -0.05", "S 1.24 -2.71 1.30", "S 2.97 0.29 1.30", "S 1.22 -0.71 -1.21", "S -2.24 -0.74 -1.25", "S -0.48 2.31 -1.25", "Pt 3.02 -1.74 0.02", "S -3.96 0.26 1.22", "S -2.20 3.30 1.22", "S 1.29 3.36 1.19", "S -2.26 -2.80 1.19"], "next_states_found": [{"higher_by_eV": {"HSE06": 0.1}, "net_spin_μB": 1, "structure": "One Ti lies on a site of S, with 3 Pt at 2.41 Å and 3 S at 3.15 Å. Its moments are opposed (a broken-symmetry state), so this isn't a true gap between multiplets."}]}, {"charge": 0, "method": "HSE06", "net_spin_μB": 0, "structure": "One Ti lies 0.06 Å inwards from a site of S, with 3 Pt at 2.39 Å and 3 S at 3.12 Å.", "Bader_charges_e": ["Ti +1.57"], "one_electron_levels_in_the_gap_eV": {"HSE06": ["0.11 (×2): filled, 61% on S, 20% on Ti, 19% on Pt", "0.26: filled, 73% on S, 21% on Pt, 7% on Ti", "2.50: empty, 61% on Ti, 22% on S, 17% on Pt"], "r²SCAN+rVV10 with spin–orbit coupling": ["0.13 (×4): filled", "0.23 (×2): filled", "1.67 (×2): empty", "1.93 (×4): empty"]}, "nearest_atoms": ["Ti 0.00 0.00 1.14", "Pt 0.00 -2.07 -0.06", "Pt -1.79 1.03 -0.06", "Pt 1.79 1.03 -0.06", "S 1.75 -1.01 -1.24", "S -1.75 -1.01 -1.24", "S 0.00 2.02 -1.24", "S 1.75 -3.05 1.19", "S 3.52 0.01 1.19", "S -1.77 3.05 1.20", "S 1.77 3.05 1.19", "S -1.76 -3.05 1.19", "S -3.52 0.01 1.19"]}, {"charge": -1, "method": "HSE06", "net_spin_μB": 1, "structure": "One Ti lies on a site of S, with 3 Pt at 2.42 Å and 3 S at 3.09 Å.", "largest_moments_μB": ["Ti 1.07"], "Bader_charges_e": ["Ti +1.44"], "one_electron_levels_in_the_gap_eV": {"HSE06": ["0.03 (×2): up, filled, 72% on S, 28% on Pt", "0.27: up, filled, 47% on S, 37% on Ti, 16% on Pt", "0.50 (×2): up, filled, 64% on S, 21% on Pt, 16% on Ti", "0.75: up, filled, 51% on Ti, 32% on S, 16% on Pt", "0.03 (×2): down, filled, 72% on S, 28% on Pt", "0.45: down, filled, 73% on S, 21% on Pt, 5% on Ti", "0.56 (×2): down, filled, 65% on S, 23% on Pt, 12% on Ti"], "r²SCAN+rVV10 with spin–orbit coupling": ["0.09 (×2): filled", "0.39 (×2): filled", "0.45 (×2): filled", "0.48: filled", "0.53: filled", "1.33: filled"]}, "charge_correction_eV": 0.72, "nearest_atoms": ["Ti 0.00 0.00 1.20", "Pt 0.00 -2.10 0.00", "Pt -1.82 1.05 0.00", "Pt 1.82 1.05 0.00", "S 1.73 -1.00 -1.16", "S 0.00 2.00 -1.16", "S -1.73 -1.00 -1.16", "S 3.56 0.02 1.21", "S -1.79 3.07 1.21", "S 1.76 -3.09 1.21", "S 1.79 3.07 1.21", "S -1.76 -3.09 1.21", "S -3.56 0.02 1.21"]}], "lowest_neutral_shapes_of_the_search": [{"method": "r²SCAN+rVV10, roughly, in the small cell", "above_the_lowest_eV": 0.0, "net_spin_μB": 0, "structure": "One Ti lies 0.06 Å inwards from a site of S, with 3 Pt at 2.38 Å and 3 S at 3.14 (×2) and 3.16 Å."}, {"method": "r²SCAN+rVV10, roughly, in the small cell", "above_the_lowest_eV": 1.09, "net_spin_μB": 0, "structure": "One Pt lies 1.35 Å along the normal and 0.72 Å sideways from a site of Pt, with 4 S at 2.26 (×2), 2.30 and 2.87 Å, 1 Ti at 2.55 Å and 1 Pt at 3.26 Å. From it, that site's other neighbours are 1 S at 3.66 Å. One Ti lies 0.52 Å along the normal and 1.05 Å sideways from a site of Pt, with 3 S at 2.32, 2.44 and 2.63 Å and 4 Pt at 2.54 (×2), 2.96 and 3.27 Å. A site of S is empty, and around it Pt–Pt is 3.53 Å, against 3.52 Å in the perfect sheet. Those two sites are 2.39 Å apart. The sheet bends by 0.2 Å across the cell."}], "the_same_neutral_atoms_as_another_defect": {"lower_by_eV": {"HSE06": 1.62, "r²SCAN+rVV10": 1.62}, "method": "HSE06", "net_spin_μB": 0, "structure": "One Pt lies 0.15 Å outwards and 0.25 Å sideways from a site of S, with 1 Ti at 2.43 Å and 2 Pt at 2.57 Å. One Ti lies 0.05 Å along the normal and 0.18 Å sideways from a site of Pt, with 5 S at 2.39, 2.42 (×2) and 2.49 (×2) Å and 5 Pt at 2.43, 3.34 (×2), 3.50 and 3.52 Å. Those two sites are 2.38 Å apart."}, "run_times": ["r²SCAN+rVV10 single point in our DFT code (36 atoms): 13 s on 4 vCPUs (AMD EPYC).", "r²SCAN+rVV10 rough relaxations of the search, up to eight in turn, in our DFT code, 16 runs (36 atoms): 95 to 2,082 s each on 4 vCPUs (AMD EPYC 9755).", "relaxations with a learned potential, and not DFT (36 atoms): 4 s on one shared H100.", "r²SCAN+rVV10 single point in our DFT code, 7 runs (75 atoms): 23 to 153 s each on 16 vCPUs (AMD EPYC, AMD EPYC 9755, Intel Xeon Platinum 8488C).", "r²SCAN+rVV10 relaxation in our DFT code, 9 runs (75 atoms): 78 to 314 s each on 16 vCPUs (AMD EPYC 9755, Intel Xeon 6975P-C, Intel Xeon Platinum 8488C).", "HSE06 single point in our DFT code (75 atoms): 12 s on one H200.", "HSE06 relaxation in our DFT code, 16 runs (75 atoms): 10 to 28 s each on one H100.", "r²SCAN+rVV10 search for a lower electronic state in our DFT code, 6 runs (75 atoms): 264 to 488 s each on 16 vCPUs (AMD EPYC 9755).", "HSE06 search for a lower electronic state in our DFT code, 6 runs (75 atoms): 22 to 37 s each on one H100.", "screened hybrid single point in our DFT code (75 atoms): 20 s on one H200.", "screened hybrid single point with a search for a lower electronic state in our DFT code, 5 runs (75 atoms): 30 to 74 s each on one H100.", "rev-vdW-DF2 single point in our DFT code (75 atoms): 12 s on 16 vCPUs (AMD EPYC).", "rev-vdW-DF2 relaxation with a search for a lower electronic state in our DFT code, 5 runs (75 atoms): 54 to 164 s each on 16 vCPUs (AMD EPYC 9755, Intel Xeon 6975P-C).", "r²SCAN+rVV10 spin–orbit single point in our DFT code (75 atoms): 12 s on one H200.", "r²SCAN+rVV10 spin–orbit single point with a search for a lower electronic state in our DFT code, 5 runs (75 atoms): 15 to 25 s each on one H100."]}